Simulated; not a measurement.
{"property": "charge levels of a point defect", "host": "monoclinic HfO₂", "formula": "HfO2", "space_group": "P2_1/c", "defect": "Sn on a site of Hf", "symbol": "Sn_Hf", "method": "The defects' values and the gaps are calculated by DFT, and not measured. The main ones are the hybrid HSE06's, with PBE0's and r²SCAN's beside them where those were obtained. The program is the DFT code, a plane-wave PAW code, at 420 eV, with one mean-value k-point in each supercell. In every functional the cell is held at r²SCAN's lattice, and the host's sites and the distances between them are r²SCAN's. At each charge r²SCAN relaxed many starts in the small cell (sites, bonds made or broken, spins and random moves), and the best of those in the main cell. HSE06 then relaxed the best few at the charges that might be stable, with further starts where a carrier might settle on one atom. PBE0, whose gap is wider, relaxed HSE06's lowest states again. Charged cells have Kumagai and Oba's correction (Phys. Rev. B 89, 195205), by our own code, with the static permittivity. Band edges are the perfect crystal's in the same functional, a hybrid's from a coarse mesh plus r²SCAN's change to a fine one, and they aren't shifted to the measured gap. As a check of the size, r²SCAN's lowest structures were relaxed again in the large cell. There is no spin–orbit coupling, dispersion term or vibrational energy. Each run's spin is collinear and fixed. Open shells with no net spin were tried only on dangling bonds in a covalent crystal, or where some moments had turned over by themselves. Holes on separate anions were mostly tried only with parallel spins, so their net spin is undecided.", "known_error": "Against 60 measured levels of pairs, most of them in Si and none a deep one in an oxide, this method's HSE06 missed by 0.09 eV on average and by at most 0.42, so close levels or spins may be in the wrong order, and 14 of the 60 came out metastable or at or beyond a band's edge. Against 18 measured binding energies HSE06 missed by 0.21 eV on average and by at most 0.74, nearly always binding too strongly. Other functionals' values weren't checked against measurements. Levels in wide-gap oxides and nitrides are probably less sure, since they move with the share of exact exchange. The large cell moved about 95% of r²SCAN's levels and bindings by 0.09 eV or less, though it tends to move a layered host's further. Searching 61 defects again, with three times the random moves, found a lower state in HSE06 for 5 of them, by 0.2 to 0.5 eV, and at 7 of 183 stable charges.", "definitions": "Each charge has the lowest sites, shape and spin that were found for it, so a level may join states on unlike sites. Levels are thermodynamic. Stable charges, structures and unlabelled values are HSE06's. A level at or just beyond an edge is of a localised state, and may lie inside the real gap, above all where HSE06's is too narrow. Another functional's values are for the same charges, from its own valence band, and may lie outside its own gap. They're left out where no such state was obtained in it, or its lowest isn't counted. A state isn't counted if a carrier has over 30% of its weight spread on the far half of the atoms, so shallow, hydrogen-like levels are missing, and such a donor or acceptor shows as charged across the gap. Nor is one in which the host breaks down at an extreme charge, by joining its anions with more holes than the parts bring or by further atoms leaving their sites, though most that have a milder charge's shape do count, as do most pairs with v_O at +2. Such states weren't searched in full. A state's energy is its cell's less the perfect cell's, with its electrons exchanged at the valence band's top and no reservoir for its atoms. Its nearest atoms are in Å from its middle. An atom's moment is the spin in its share of the cell, which can be a neighbour's dangling bond's. A small v is a vacancy.", "band_gap_eV": {"HSE06": 5.69, "PBE0": 6.45, "r2SCAN": 4.59}, "stable_charges_in_HSE06": [1, 0, -2], "charge_transition_levels": [{"transition": "(+1/0)", "above_valence_band_eV": {"HSE06": 0.16, "PBE0": 0.54}, "below_conduction_band_in_HSE06_eV": 5.53}, {"transition": "(0/-2)", "above_valence_band_eV": {"HSE06": 4.54, "PBE0": 4.94, "r2SCAN": 3.82, "r2SCAN_in_the_large_cell": 3.82}, "below_conduction_band_in_HSE06_eV": 1.15}], "levels_of_metastable_charges_between": [{"transition": "(0/-1)", "above_valence_band_eV": {"HSE06": 4.76, "PBE0": 5.17, "r2SCAN": 4.01, "r2SCAN_in_the_large_cell": 4.01}, "below_conduction_band_in_HSE06_eV": 0.92}, {"transition": "(-1/-2)", "above_valence_band_eV": {"HSE06": 4.31, "PBE0": 4.71, "r2SCAN": 3.62, "r2SCAN_in_the_large_cell": 3.63}, "below_conduction_band_in_HSE06_eV": 1.37}], "states": [{"method": "HSE06", "charge": 1, "stable_for_fermi_levels_eV": [0.0, 0.16], "net_spin_μB": 1, "structure": "One Sn lies on a 7-fold site of Hf, with 7 O at 2.03 to 2.33 Å. Its largest moments, in μB, are 0.79 on O.", "energy_eV": {"HSE06": 9699.499}, "of_which_Kumagai_Oba_correction_eV": 0.004, "nearest_atoms": ["Sn 0.00 0.00 0.00", "O -1.78 -0.95 -0.20", "O 0.62 -1.33 1.45", "O -0.82 0.82 -1.75", "O 1.04 -1.45 -1.14", "O 1.51 1.19 -0.88", "O -1.29 1.53 0.82", "O 1.05 1.18 1.71"]}, {"method": "HSE06", "charge": 0, "stable_for_fermi_levels_eV": [0.16, 4.54], "net_spin_μB": 0, "structure": "One Sn lies on a 7-fold site of Hf, with 7 O at 2.03 to 2.40 Å.", "energy_eV": {"HSE06": 9699.659}, "of_which_Kumagai_Oba_correction_eV": 0, "nearest_atoms": ["Sn 0.00 0.00 0.00", "O -1.71 -1.05 -0.25", "O -1.11 1.52 0.78", "O 0.68 -1.37 1.43", "O -0.73 0.70 -1.86", "O 1.57 1.13 -0.89", "O 1.10 -1.51 -1.15", "O 1.21 1.13 1.74"]}, {"method": "HSE06", "charge": -1, "stable_for_fermi_levels_eV": null, "net_spin_μB": 1, "structure": "One Sn lies on a 7-fold site of Hf, with 7 O at 2.06 to 2.51 Å. Its largest moments, in μB, are 0.40 on Sn and 0.10 on O.", "energy_eV": {"HSE06": 9704.421}, "of_which_Kumagai_Oba_correction_eV": 0.172}, {"method": "HSE06", "charge": -2, "stable_for_fermi_levels_eV": [4.54, 5.69], "net_spin_μB": 0, "structure": "One Sn lies on a 7-fold site of Hf, with 7 O at 2.13 to 2.60 Å.", "energy_eV": {"HSE06": 9708.736}, "of_which_Kumagai_Oba_correction_eV": 0.515, "nearest_atoms": ["Sn 0.00 0.00 0.00", "O -1.84 -1.03 -0.31", "O -1.06 1.71 0.76", "O -0.67 0.72 -2.03", "O 0.93 -1.62 1.63", "O 1.40 -1.68 -1.29", "O 1.89 1.30 -1.14", "O 1.39 1.22 1.83"]}], "search": {"charges_tried": [-4, -3, -2, -1, 0, 1], "r2SCAN_relaxations_in_the_small_cell": 304, "r2SCAN_relaxations_in_the_main_cell": 20, "HSE06_relaxations": 8}, "host_crystal": {"lattice": "relaxed in r²SCAN", "primitive_cell_Å": ["5.1140 0.0000 -0.0063", "0.0000 5.1815 0.0000", "-0.8642 0.0000 5.2243"], "atoms_Å": ["Hf 0.8923 0.2168 1.5230", "Hf 3.3574 4.9648 3.6950", "Hf 3.7896 2.8075 1.0828", "Hf 0.4602 2.3740 4.1351", "O -0.1845 3.8465 2.7241", "O 4.4343 1.3350 2.4938", "O 4.0022 1.2557 5.1060", "O 0.2476 3.9258 0.1120", "O 1.6318 0.8613 3.4243", "O 2.6180 4.3202 1.7937", "O 2.1859 3.4521 4.4058", "O 2.0639 1.7294 0.8121"], "static_permittivity_in_r2SCAN_xx_yy_zz": [19.8, 18.3, 15.0], "supercells": {"small": {"atoms": 96, "nearest_image_Å": 10.6}, "main": {"atoms": 144, "nearest_image_Å": 12.4, "matrix": [[-1, 2, -1], [1, 2, 1], [2, -1, -1]], "k_point": [0.23, -0.23, -0.208]}, "large": {"atoms": 288, "nearest_image_Å": 15.9}}}, "notes_on_the_results": {"notes_with_values_in_HSE06_unless_they_name_another_method": ["In HSE06 the host traps a hole by itself, 0.10 eV from the band's edge, so a further one that a defect holds no more than 0.05 eV deeper isn't counted."]}, "run_times": ["search of many r²SCAN relaxations, four at a time, in the small cell, 6 runs (96 atoms): 1,062 to 3,087 s each on 16 vCPUs (AMD EPYC).", "r²SCAN relaxation, in the main cell, 21 runs: 79 to 283 s each on 8 vCPUs (AMD EPYC).", "HSE06 band edges, in the primitive cell (12 atoms): 17 s on 32 vCPUs (AMD EPYC).", "r²SCAN band edges, in the primitive cell, 2 runs (12 atoms): 8 to 42 s each on 32 vCPUs (AMD EPYC).", "HSE06 relaxation, in the main cell, 9 runs: 7 to 26 s each on one H100.", "r²SCAN relaxation, in the large cell: 94 s on 32 vCPUs (AMD EPYC).", "r²SCAN relaxation, in the large cell, 3 runs: 6 to 11 s each on one H100.", "PBE0 relaxation, in the main cell, 5 runs: 6 to 12 s each on one H100.", "PBE0 band edges, in the primitive cell (12 atoms): 15 s on 32 vCPUs (AMD EPYC)."]}